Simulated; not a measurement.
{"material": "amorphous Hf₄₉Si₂₆La₂₅ oxide", "nominal_atomic_percent": {"Hf": 17.04, "La": 8.7, "O": 65.22, "Si": 9.04}, "how_its_cells_were_made": "The learned potential PET-MAD-S 1.6 cooled 6 melts of about 100 atoms (starting temperature 4400 to 4500 K) at 96 to 99 K/ps, with its pressure corrected to DFT's, to 45% of their starting temperature, and then to 300 K in a few ps. VASP, in r²SCAN+rVV10 without spin, then relaxed each glass's atoms and volume at 0 K. Springs kept the hot anions from pairing. So fast a quench leaves more disorder than a real glass has, and the composition may really crystallise or unmix.", "cell": "Number 5 of 6. One cell's values scatter about the glass's.", "atoms_in_the_cell": {"Hf": 17, "La": 10, "O": 67, "Si": 9}, "structure": {"method": "A learned potential's quench, last relaxed in r²SCAN+rVV10 by our DFT code.", "cubic_cell_side_angstrom": 11.165, "positions_angstrom": {"Hf": [[10.97, 0.04, 5.01], [5.07, 4.66, 10.69], [0.54, 7.94, 3.28], [2.43, 5.47, 4.55], [10.27, 10.35, 8.28], [3.81, 7.71, 2.55], [7.09, 6.7, 0.89], [4.18, 2.57, 8.55], [8.45, 0.93, 10.44], [3.36, 3.06, 1.72], [1.77, 4.98, 8.05], [1.62, 5.62, 0.75], [8.42, 5.82, 7.34], [8.65, 10.08, 2.65], [0.48, 2.39, 2.61], [1.69, 7.79, 6.96], [1.06, 2.49, 6.3]], "La": [[0.23, 10.48, 0.64], [4.06, 0.29, 10.92], [0.42, 2.65, 10.27], [4.98, 7.05, 8.1], [10.36, 6.89, 10.1], [8.6, 2.67, 4.44], [6.65, 6.76, 4.44], [2.67, 11.05, 7.64], [3.05, 0.03, 3.57], [6.63, 10.8, 7.31]], "O": [[6.27, 4.68, 1.31], [7.87, 8.32, 11.12], [7.02, 2.32, 2.43], [0.45, 6.51, 7.88], [3.77, 8.24, 0.52], [10.35, 8.96, 2.16], [3.58, 5.06, 0.91], [4.82, 0.59, 8.68], [1.81, 0.57, 5.5], [2.05, 6.48, 2.65], [10.81, 1.58, 1.07], [4.61, 10.9, 5.82], [5.76, 6.5, 10.47], [2.97, 2.37, 7.03], [8.18, 8.76, 4.22], [1.35, 3.65, 1.13], [7.06, 4.43, 3.92], [8.42, 6.27, 2.46], [0.79, 9.55, 7.38], [10.91, 0.82, 6.96], [5.79, 2.98, 7.48], [2.83, 7.76, 9.06], [1.32, 7.6, 0.07], [9.05, 9.74, 6.63], [10.67, 9.12, 9.76], [8.49, 5.51, 11.14], [0.62, 3.32, 8.05], [6.6, 5.96, 6.81], [8.99, 2.88, 10.68], [1.55, 7.34, 5.03], [8.98, 10.91, 0.85], [10.72, 9.07, 4.83], [1.37, 4.45, 5.96], [2.49, 1.49, 9.5], [6.08, 8.98, 9.04], [3.44, 8.84, 6.64], [2.29, 9.98, 10.36], [10.81, 5.93, 1.21], [4.34, 2.73, 10.97], [7.38, 1.49, 6.03], [3.8, 4.61, 9.01], [9.99, 3.9, 2.74], [9.24, 0.28, 3.93], [1.14, 5.09, 10.03], [6.78, 10.78, 2.59], [6.59, 0.86, 0.21], [4.71, 1.06, 2.01], [2.14, 9.1, 2.66], [2.16, 3.59, 3.5], [9.1, 7.08, 5.95], [3.01, 6.13, 6.82], [2.3, 1.34, 1.62], [4.33, 9.06, 4.01], [8.3, 3.78, 6.71], [7.8, 1.6, 8.52], [10.69, 6.26, 3.72], [0.69, 0.29, 3.22], [6.78, 4.02, 9.76], [4.74, 3.49, 3.08], [8.26, 10.21, 9.21], [4.2, 6.3, 4.11], [10.95, 2.22, 4.68], [8.28, 7.49, 8.67], [9.26, 4.85, 8.93], [5.94, 8.58, 6.12], [5.83, 7.45, 2.28], [10.39, 0.61, 9.72]], "Si": [[6.32, 0.95, 1.82], [6.25, 3.8, 2.68], [7.59, 8.71, 9.56], [4.61, 9.3, 5.58], [9.24, 8.62, 5.45], [7.33, 2.57, 7.27], [9.89, 5.52, 2.51], [2.59, 8.38, 10.55], [8.33, 4.26, 10.14]]}}, "density": {"method": "The volume that VASP's r²SCAN+rVV10 gave after the learned potential's quench.", "known_error": "It was 4% from the measured density (root mean square) in 45 oxide glasses and dense films.", "g_per_cm3": 6.86}, "thermal_conductivity": {"method": "Calculated by the harmonic theory of Allen and Feldman, in r²SCAN+rVV10 without spin, by our plane-wave PAW DFT code. That relaxed the cell's atoms again at its volume, to 0.003 eV/Å, and found its force constants by perturbation theory, at 500 eV and Γ. They were interpolated to 4×4×4 wavevectors, with the long-ranged forces of the Born charges. A mode's diffusivity sums its couplings to the others by the heat flux, and we gave that sum's delta function a Gaussian's standard deviation of 1.1 meV, which is four spacings of the lower half of the modes. The modes have Bose–Einstein statistics, and the structure is frozen at every temperature. Anharmonicity, the long free paths of sound waves, any electrons' heat and a film's interfaces are left out.", "known_error": "It usually reads low, and it failed its check on films. For about 55 bulk oxide glasses at room temperature, it gave a median 0.8 of the measured value, and 0.65 to 1.1 for eight in ten. About a quarter of those were measured as diffusivities, which we multiplied by our own heat capacities. For 19 oxide and nitride films the median was 0.8 too, but that range was 0.5 to 1.6, and it predicted the changes between one laboratory's films no better than assuming none. In–Zn and In–Ga–Zn oxides read 0.45 to 0.75, and no oxide of Hf or Zr could be checked. Other temperatures are nearly unchecked, and the cold values can be much lower still, as Si₃N₄'s was at 100 K.", "at_300_k_w_per_m_k": 0.678, "along_x_y_and_z_at_300_k_w_per_m_k": [0.634, 0.676, 0.725], "by_temperature_w_per_m_k": {"100 K": 0.354, "150 K": 0.477, "200 K": 0.567, "250 K": 0.632, "300 K": 0.678, "400 K": 0.737, "500 K": 0.771, "600 K": 0.791}}, "dielectric_response": {"method": "Perturbation theory in r²SCAN+rVV10 by our DFT code, on a shifted 2×2×2 mesh, with the ions' part from the harmonic modes at Γ. One soft mode can dominate that part in a cell.", "known_error": "These weren't themselves checked against measurements. In 356 oxide cells both constants were a median 2% above those of a method in VASP, whose static constant erred by about 25% against measured oxides. That one was 1.6 to 1.8 times too high for five of nine films with much La or Zr, and only 0.4 to 0.6 of the four highest measured constants, those of Nb₂O₅, SrTa₂O₆, LaLuO₃ and a bismuth borate.", "electronic_dielectric_constant": 3.79, "static_dielectric_constant": 16.6, "mean_born_charges_e": {"Hf": 4.83, "La": 4.15, "O": -2.3, "Si": 3.41}}, "run_times": ["r²SCAN+rVV10 relaxation, perturbation theory with a field and Allen–Feldman sums in our DFT code (103 atoms): 696 s on 16 vCPUs (AMD EPYC)."]}